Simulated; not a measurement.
{"material": "amorphous TiO₂", "defect": "Au in place of Ti", "method": "These results are calculated by density functional theory, in the hybrid HSE06 unless a key names another functional. The film is modelled by 6 periodic cells, with no surface, which were chosen from 8 for a low energy and a wide gap. First the learned potential PET-MAD-S 1.6 quenched them from the melt at about 50 K/ps, with springs to keep hot anions from pairing. r²SCAN then aged each by keeping whichever of over 100 local disturbances lowered it, and r²SCAN+rVV10 relaxed it to zero stress. Plain r²SCAN then relaxed its atoms once more. Each site is a random Ti atom of a cell. The film only relaxes about the defect, and isn't melted or annealed with it, so an impurity that was there during growth may be bonded otherwise. Our plane-wave PAW DFT code relaxed each charge at fixed volume and spin, first in r²SCAN (500 eV) from distorted starts and from the neighbouring charges' structures, and then in HSE06 (450 eV) from the best of those, at Γ. Spin–orbit coupling and zero-point motion are left out. Charged cells have Kumagai and Oba's correction, and vertical levels that of Gake et al., both in our own code, with the film's dielectric constants from perturbation theory in r²SCAN, at Γ in one to three of its cells.", "known_error": "In our tests, mostly on vacancies, H and main-group guests in oxides and nitrides, a site's thermodynamic level in HSE06 moved by 0.05 eV in VASP at the same structures (root mean square), by 0.2 in a cell four times as large, and by 0.2 with 60% more starts, which moved a mean of six sites by 0.1. Most hardly moved, and a few by 1 eV or more. Those starts moved HSE06's vertical levels by 0.4 eV, and formation energies in both HSE06 and r²SCAN by 0.2, apart from two sites in Si₃N₄. Where we compared them, HSE06's gaps of such cells lay from about 1.5 eV under measured ones (SiO₂ and AlN) to about 1 over (Nb₂O₅), so whether a level near an edge is in a real film's gap isn't settled.", "check_against_measurements": "In HSE06, eleven vertical levels in amorphous oxides were 0.9 eV from measured absorption, photoemission and detrapping energies (root mean square), which misses our bar of 0.6, though an absorption also has the attraction that these leave out. The error in a change was 1.2 eV, against 2.1 for predicting none. HSE06's thermodynamic levels in two silicate glasses failed against redox potentials in melts: under 80% of pairs were in order, and changes were worse than predicting none. A melt compensates each charge and these cells don't, and the errors follow the defect's charge, by about 1 eV for each unit.", "definitions": "A level is the Fermi level at which two relaxed charges are equal in energy, whatever barrier lies between them. A vertical level keeps the atoms of its first charge, and has no attraction between electron and hole. Each method's edges are its own highest filled and lowest empty levels of the same cell with nothing added. They can be tail states, and they and the film's own traps can lie on the miscoordinated atoms that a fast quench leaves. U is the level at which a charge gains an electron less that at which it loses one. It is given only at sites where every carrier is on or beside the defect, and the spin on the Au changes in both steps with no bond between anions made or broken, so its mean needn't be the difference of the mean levels. A carrier counts as spread if under about half of it lies in a sphere of 15 atoms' volume. So small a cell can't hold a shallow, hydrogen-like state. A state with no unpaired electron is spin-restricted. Each method has its own state of each charge, which is the lowest that it found, except that one with a spread carrier has to be 0.7 eV lower to count, and one with a carrier trapped elsewhere 0.5 eV. Charges that weren't tried can be lower, as the film itself can trap further carriers. A bond is any contact within 0.45 Å of the covalent radii's sum that no third atom bridges at over 80°. Formation energies have the Fermi level at the method's own valence edge, and exchange atoms with fcc Au and ω-Ti. They leave out what the glass itself gained, where undoing the defect shows a gain. If the Au held all the change, its formal valence would be the charge plus 4.", "charges_tried": ["0", "−1", "−2", "−3"], "sites": 6, "levels": [{"charges": "0/−1", "above_valence_edge_in_hse06_ev": {"mean": 1.13, "standard_deviation": 0.12, "sites": 6}, "below_conduction_edge_in_hse06_ev": {"mean": 3.11, "standard_deviation": 0.15, "sites": 6}, "above_valence_edge_by_site_in_hse06_ev": [1.12, 0.98, 1.16, 1.12, 1.07, 1.35], "above_valence_edge_in_r2scan_ev": {"mean": 0.58, "standard_deviation": 0.1, "sites": 6}, "notes_on_hse06": ["At 4 of the 6 sites the spin changes on the atoms beside the Au, and hardly on the Au itself."]}, {"charges": "−1/−2", "above_valence_edge_in_hse06_ev": {"mean": 2.88, "standard_deviation": 0.28, "sites": 6}, "below_conduction_edge_in_hse06_ev": {"mean": 1.36, "standard_deviation": 0.28, "sites": 6}, "above_valence_edge_by_site_in_hse06_ev": [3.29, 2.62, 2.62, 3.11, 2.95, 2.69], "above_valence_edge_in_r2scan_ev": {"mean": 2.16, "standard_deviation": 0.22, "sites": 6}}, {"charges": "−2/−3", "above_valence_edge_in_hse06_ev": {"mean": 2.43, "standard_deviation": 0.24, "sites": 6}, "below_conduction_edge_in_hse06_ev": {"mean": 1.81, "standard_deviation": 0.23, "sites": 6}, "above_valence_edge_by_site_in_hse06_ev": [2.47, 2.89, 2.21, 2.4, 2.27, 2.34], "above_valence_edge_in_r2scan_ev": {"mean": 1.62, "standard_deviation": 0.27, "sites": 6}}, {"charges": "−1/−3", "above_valence_edge_in_hse06_ev": {"mean": 2.65, "standard_deviation": 0.17, "sites": 6}, "below_conduction_edge_in_hse06_ev": {"mean": 1.59, "standard_deviation": 0.16, "sites": 6}, "above_valence_edge_by_site_in_hse06_ev": [2.88, 2.75, 2.41, 2.76, 2.61, 2.51], "above_valence_edge_in_r2scan_ev": {"mean": 1.89, "standard_deviation": 0.16, "sites": 6}}], "vertical_levels": [{"from_charge": "0", "to_charge": "−1", "above_valence_edge_in_hse06_ev": {"mean": 2.48, "standard_deviation": 0.22, "sites": 6}, "below_conduction_edge_in_hse06_ev": {"mean": 1.76, "standard_deviation": 0.24, "sites": 6}, "above_valence_edge_by_site_in_hse06_ev": [2.29, 2.66, 2.4, 2.18, 2.66, 2.69]}, {"from_charge": "−1", "to_charge": "0", "above_valence_edge_in_hse06_ev": {"mean": 0.12, "standard_deviation": 0.08, "sites": 5}, "below_conduction_edge_in_hse06_ev": {"mean": 4.11, "standard_deviation": 0.11, "sites": 5}, "above_valence_edge_by_site_in_hse06_ev": [0.07, null, 0.03, 0.17, 0.11, 0.23], "notes_on_hse06": ["At 1 of the 6 sites there is no value, as a carrier lay away from the defect, the orbital nearest the gap wasn't the defect's, the changed state wasn't found on it, or a calculation failed. The mean leaves such sites out."]}, {"from_charge": "−1", "to_charge": "−2", "above_valence_edge_in_hse06_ev": {"mean": 4.05, "standard_deviation": 0.18, "sites": 6}, "below_conduction_edge_in_hse06_ev": {"mean": 0.19, "standard_deviation": 0.17, "sites": 6}, "above_valence_edge_by_site_in_hse06_ev": [4.27, 3.81, 4.07, 4.24, 3.99, 3.94], "notes_on_hse06": ["At 1 of the 6 sites it lies within the conduction band."]}, {"from_charge": "−2", "to_charge": "−1", "above_valence_edge_in_hse06_ev": {"mean": 1.59, "standard_deviation": 0.34, "sites": 6}, "below_conduction_edge_in_hse06_ev": {"mean": 2.65, "standard_deviation": 0.34, "sites": 6}, "above_valence_edge_by_site_in_hse06_ev": [2.08, 1.47, 1.09, 1.8, 1.69, 1.43]}, {"from_charge": "−2", "to_charge": "−3", "above_valence_edge_in_hse06_ev": {"mean": 3.99, "standard_deviation": 0.3, "sites": 6}, "below_conduction_edge_in_hse06_ev": {"mean": 0.25, "standard_deviation": 0.31, "sites": 6}, "above_valence_edge_by_site_in_hse06_ev": [4.3, 3.94, 3.51, 4.26, 4.13, 3.82], "notes_on_hse06": ["At 2 of the 6 sites it lies within the conduction band."]}, {"from_charge": "−3", "to_charge": "−2", "above_valence_edge_in_hse06_ev": {"mean": 1.04, "standard_deviation": 0.37, "sites": 6}, "below_conduction_edge_in_hse06_ev": {"mean": 3.21, "standard_deviation": 0.34, "sites": 6}, "above_valence_edge_by_site_in_hse06_ev": [1.45, 1.51, 1.02, 0.73, 0.66, 0.84]}], "u_by_charge_in_hse06_ev": {"−1": {"mean": 1.76, "standard_deviation": 0.18, "sites": 2}, "−2": {"mean": -0.45, "standard_deviation": 0.4, "sites": 6}}, "states_in_hse06": [{"charge": "0", "sites_by_where_its_carriers_lie": {"on or beside the defect": 6}, "sites_where_it_is_the_lowest_of_the_charges_tried_somewhere_in_the_gap": 6, "sites_by_unpaired_electrons": {"1": 6}, "sites_by_element_with_most_spin": {"O": 6}, "spin_on_the_added_Au_where_the_state_has_unpaired_electrons": {"mean": 0.14, "standard_deviation": 0.1, "sites": 6}, "bonds_of_the_added_Au": {"O": {"mean_number": 4.3, "mean_length_angstrom": 1.99}}, "formation_energy_in_r2scan_ev": {"mean": 11.03, "standard_deviation": 0.31, "sites": 6}}, {"charge": "−1", "sites_by_where_its_carriers_lie": {"on or beside the defect": 6}, "sites_where_it_is_the_lowest_of_the_charges_tried_somewhere_in_the_gap": 6, "sites_by_unpaired_electrons": {"0": 6}, "bonds_of_the_added_Au": {"O": {"mean_number": 4.0, "mean_length_angstrom": 1.97}}, "formation_energy_in_r2scan_ev": {"mean": 11.62, "standard_deviation": 0.38, "sites": 6}}, {"charge": "−2", "sites_by_where_its_carriers_lie": {"on or beside the defect": 6}, "sites_where_it_is_the_lowest_of_the_charges_tried_somewhere_in_the_gap": 1, "sites_by_unpaired_electrons": {"1": 6}, "sites_by_element_with_most_spin": {"Au": 6}, "spin_on_the_added_Au_where_the_state_has_unpaired_electrons": {"mean": 0.53, "standard_deviation": 0.02, "sites": 6}, "bonds_of_the_added_Au": {"O": {"mean_number": 3.8, "mean_length_angstrom": 2.11}}, "formation_energy_in_r2scan_ev": {"mean": 13.78, "standard_deviation": 0.41, "sites": 6}}, {"charge": "−3", "sites_by_where_its_carriers_lie": {"on or beside the defect": 6}, "sites_where_it_is_the_lowest_of_the_charges_tried_somewhere_in_the_gap": 6, "sites_by_unpaired_electrons": {"0": 6}, "bonds_of_the_added_Au": {"O": {"mean_number": 2.0, "mean_length_angstrom": 2.01}, "Ti": {"mean_number": 0.2, "mean_length_angstrom": 3.17}}, "formation_energy_in_r2scan_ev": {"mean": 15.39, "standard_deviation": 0.52, "sites": 6}}], "film": {"cells": 6, "atoms_in_a_cell": {"O": 72, "Ti": 36}, "atoms_of_all_its_cells_by_number_of_bonds_in_r2scan": {"O": {"2": 92, "3": 292, "4": 48}, "Ti": {"4": 3, "5": 57, "6": 137, "7": 19}}, "density_in_r2scan_rvv10_g_per_cm3": 3.85, "static_dielectric_constant_in_r2scan": 33.0, "electronic_dielectric_constant_in_r2scan": 5.6, "gap_in_hse06_ev": 4.24, "gap_in_r2scan_ev": 2.98, "cells_found_to_trap_one_hole_stably_with_nothing_added_in_hse06": "6 of 6", "level_of_that_hole_above_valence_edge_in_hse06_ev": {"mean": 1.12, "standard_deviation": 0.08, "sites": 6}, "cells_found_to_trap_one_electron_stably_with_nothing_added_in_hse06": "6 of 6", "level_of_that_electron_above_valence_edge_in_hse06_ev": {"mean": 3.54, "standard_deviation": 0.08, "sites": 6}}, "run_times": ["a batch of r²SCAN relaxations in our DFT code, 152 runs (108 atoms): 12 to 788 s each on 16 vCPUs (AMD EPYC, Intel Xeon).", "a batch of HSE06 relaxations in our DFT code, 46 runs (108 atoms): 41 to 1,041 s each on 16 vCPUs (AMD EPYC).", "a batch of HSE06 single points in our DFT code, 6 runs (108 atoms): 319 to 428 s each on 16 vCPUs (AMD EPYC)."]}